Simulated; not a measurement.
{"material": "amorphous Cu₅₀Hf₅₀", "nominal_atomic_percent": {"Cu": 50.0, "Hf": 50.0}, "how_its_cells_were_made": "The learned potential PET-MAD-S 1.6 cooled 6 melts of about 100 atoms (starting temperature 2000 to 2200 K) at 16 to 18 K/ps, with its pressure corrected to DFT's, to 45% of their starting temperature, and then to 300 K in a few ps. VASP, in r²SCAN at one k-point, without spin, then relaxed each glass's atoms and volume at 0 K. So fast a quench leaves more disorder than a real glass has, and the composition may really crystallise or unmix.", "cells": 6, "density": {"method": "The volume that VASP's r²SCAN gave after the learned potential's quench.", "known_error": "Against 31 measured amorphous metals it was 3% high on average, and its root-mean-square error in a change was 9%.", "g_per_cm3": 12.0}, "resistivity": {"method": "Calculated by the Kubo–Greenwood formula, in r²SCAN without spin, by our plane-wave PAW DFT code, at 500 eV on a shifted 3×3×3 mesh. The formula's delta function is broadened to a half-width of 0.1 eV at 1/e of its height. The cells' conductivities are averaged over the axes and then over the cells. The structure is VASP's relaxed one, with no thermal motion, so the temperature enters only by the Fermi function. Spin–orbit coupling, localisation beyond the cell, and a real sample's impurities, voids and surfaces are left out.", "known_error": "It narrowly missed our bar on 93 measured amorphous metals with under 40% of Mn, Fe and Co. It was about 10% low on average, and the root-mean-square error of the logarithm was 26% (32% among films), against 53% for one constant. By a split made afterwards, the 71 that are based on transition metals give 21% against 28%, with 83% of clearly different pairs in the right order, where our bar is 85%. All ten that measure over 300 µΩ cm came out at 0.4 to 0.7 of that. Only one of the 93 held nitrogen, and none was a boride or phosphide of an early transition metal.", "numerical_tests": "In tests on other cells, a 4×4×4 mesh moved seven resistivities by −2 to +7%. In PBEsol, 200 atoms moved three glasses' by about 1%, and raised a better conductor's by 19%. Our own sum on VASP's matrix elements agreed within 3% in three cells, in r²SCAN and PBEsol.", "cautions": ["Some of these results are doubtful; see the notes after them."], "at_300_k_microohm_cm": 184.0, "its_standard_error_over_the_cells": 4.0, "by_cell_microohm_cm": {"1": 175.0, "2": 179.0, "3": 200.0, "4": 182.0, "5": 194.0, "6": 177.0}, "at_other_broadenings_microohm_cm": {"0.05 eV": 194.0, "0.2 eV": 178.0, "0.4 eV": 172.0}, "notes_on_the_results": {"cautions": ["In cells 2, 3 and 6, the program found no broadening at which the conductivity is level at 300 K.", "Among the checked alloys that were calculated at 100 to 200 µΩ cm, one constant did as well as this method (22%), so a small difference from another such alloy may not be real."]}}, "thermal_conductivity": {"method": "The electrons' part is from the same Kubo–Greenwood sums, in r²SCAN without spin, by our plane-wave PAW DFT code. The vibrations' part is by the harmonic theory of Allen and Feldman, in r²SCAN without spin, by our plane-wave PAW DFT code. That relaxed the atoms of cells 1 and 2 again, and found the force constants by perturbation theory, at 500 eV and Γ with the levels smeared by 0.2 eV. They were interpolated to 4×4×4 wavevectors, and the theory's delta function was given a standard deviation of 0.43 meV. The structure is frozen at every temperature. Anharmonicity and the long free paths of sound waves are left out.", "known_error": "It failed our check on 17 totals from laboratories, with a root-mean-square error of the logarithm of 44%, against 42% for a guess from one resistivity for all. Without one paper's three Fe–Sn films, whose values are indirect, those are 27 and 39%. By a split made afterwards, the seven non-magnetic ones, all bulk glasses of Zr or Pd, give 9 and 15%, but are too few to judge by. The electrons' part has the resistivity's error. In five non-magnetic glasses the vibrations' part was 0.4 to 0.8 of what the measured total leaves after the Wiedemann–Franz law. Only room temperature was compared.", "cautions": ["Some of these results are doubtful; see the notes after them."], "total_at_300_k_w_per_m_k": 4.47, "electrons_part_at_300_k_w_per_m_k": 4.03, "their_lorenz_number_v2_per_k2": 2.47e-08, "vibrations_part_at_300_k_w_per_m_k": 0.44, "total_by_temperature_w_per_m_k": {"100 K": 1.71, "150 K": 2.41, "200 K": 3.1, "250 K": 3.78, "300 K": 4.47, "400 K": 5.83, "500 K": 7.21, "600 K": 8.59}, "notes_on_the_results": {"cautions": ["In cell 2, some interpolated modes away from Γ are imaginary, and are left out."]}}, "thermopower": {"method": "The same Kubo–Greenwood sums, in r²SCAN without spin, by our plane-wave PAW DFT code.", "known_error": "It isn't converged in the mesh or the broadening, and halving or doubling that flipped its sign in about a third of 270 alloys. In three papers' nine glasses, eight of them based on Ca or Ga, its sign was right, and its root-mean-square error was 4 µV/K, against 6 for guessing zero. It didn't follow their changes with composition.", "at_300_k_microvolt_per_k": 3.4, "its_standard_error_over_the_cells": 0.9, "at_other_broadenings_microvolt_per_k": {"0.05 eV": 4.7, "0.2 eV": 2.4}}, "density_of_states": {"method": "Our sums over the same levels, in r²SCAN without spin, by our plane-wave PAW DFT code, each broadened by exp(−x²/s²) with s = 0.15 eV, and counting both spins.", "known_error": "It wasn't checked against measurements. A measured Sommerfeld coefficient is larger than the bare one, by the electrons' coupling to vibrations and spins.", "at_the_fermi_level_per_ev_and_atom": 0.72, "bare_sommerfeld_coefficient_mj_per_k2_and_mole_of_atoms": 1.7, "by_depth_below_the_fermi_level_per_ev_and_atom": {"0.5 eV": 0.83, "1 eV": 0.76, "1.5 eV": 0.61, "2 eV": 0.57, "2.5 eV": 0.91, "3 eV": 2.22, "3.5 eV": 2.59, "4 eV": 2.63, "4.5 eV": 1.8, "5 eV": 0.74, "5.5 eV": 0.3, "6 eV": 0.22, "6.5 eV": 0.15, "7 eV": 0.11, "7.5 eV": 0.1, "8 eV": 0.06}}, "thermodynamics": {"method": "Our harmonic sums over the modes of cells 1 and 2, in r²SCAN without spin, by our plane-wave PAW DFT code, at constant volume and with no part for electrons or spins.", "known_error": "They weren't checked against measurements. They leave out anharmonicity, expansion, the glass transition and the configurational entropy.", "heat_capacity_j_per_g_k": {"100 K": 0.151, "150 K": 0.177, "200 K": 0.189, "250 K": 0.195, "300 K": 0.198, "400 K": 0.201, "500 K": 0.203, "600 K": 0.204}, "vibrational_entropy_at_300_k_j_per_k_and_mole_of_atoms": 39.7, "zero_point_energy_mev_per_atom": 24.6}, "run_times": ["r²SCAN ground state and Kubo–Greenwood sums in our DFT code, 6 runs (100 atoms): 508 to 596 s each on 16 vCPUs (AMD EPYC).", "r²SCAN relaxation, perturbation theory and Allen–Feldman sums in our DFT code, 2 runs (100 atoms): 5,574 to 5,823 s each on 16 vCPUs (AMD EPYC)."]}